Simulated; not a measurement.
{"material": "amorphous TiO₂", "defect": "C in place of O", "method": "These results are calculated by density functional theory, in the hybrid HSE06 unless a key names another functional. The film is modelled by 6 periodic cells, with no surface, which were chosen from 8 for a low energy and a wide gap. First the learned potential PET-MAD-S 1.6 quenched them from the melt at about 50 K/ps, with springs to keep hot anions from pairing. r²SCAN then aged each by keeping whichever of over 100 local disturbances lowered it, and r²SCAN+rVV10 relaxed it to zero stress. Plain r²SCAN then relaxed its atoms once more. Each site is a random O atom of a cell. The film only relaxes about the defect, and isn't melted or annealed with it, so an impurity that was there during growth may be bonded otherwise. Our plane-wave PAW DFT code relaxed each charge at fixed volume and spin, first in r²SCAN (500 eV) from distorted starts and from the neighbouring charges' structures, and then in HSE06 (450 eV) from the best of those, at Γ. Spin–orbit coupling and zero-point motion are left out. Charged cells have Kumagai and Oba's correction, and vertical levels that of Gake et al., both in our own code, with the film's dielectric constants from perturbation theory in r²SCAN, at Γ in one to three of its cells. A carrier that is trapped away from the defect gets a point charge of its own, even in a neutral cell. Where such a neutral has one pair and no spin, the defect's point charge is shifted by the dipole of the ions' moves. With a distant carrier the correction is rough, and can be off by more than the error stated below.", "known_error": "In our tests, mostly on vacancies, H and main-group guests in oxides and nitrides, a site's thermodynamic level in HSE06 moved by 0.05 eV in VASP at the same structures (root mean square), by 0.2 in a cell four times as large, and by 0.2 with 60% more starts, which moved a mean of six sites by 0.1. Most hardly moved, and a few by 1 eV or more. Those starts moved HSE06's vertical levels by 0.4 eV, and formation energies in both HSE06 and r²SCAN by 0.2, apart from two sites in Si₃N₄. Where we compared them, HSE06's gaps of such cells lay from about 1.5 eV under measured ones (SiO₂ and AlN) to about 1 over (Nb₂O₅), so whether a level near an edge is in a real film's gap isn't settled.", "check_against_measurements": "In HSE06, eleven vertical levels in amorphous oxides were 0.9 eV from measured absorption, photoemission and detrapping energies (root mean square), which misses our bar of 0.6, though an absorption also has the attraction that these leave out. The error in a change was 1.2 eV, against 2.1 for predicting none. HSE06's thermodynamic levels in two silicate glasses failed against redox potentials in melts: under 80% of pairs were in order, and changes were worse than predicting none. A melt compensates each charge and these cells don't, and the errors follow the defect's charge, by about 1 eV for each unit.", "definitions": "A level is the Fermi level at which two relaxed charges are equal in energy, whatever barrier lies between them. A vertical level keeps the atoms of its first charge, and has no attraction between electron and hole. Each method's edges are its own highest filled and lowest empty levels of the same cell with nothing added. They can be tail states, and they and the film's own traps can lie on the miscoordinated atoms that a fast quench leaves. U is the level at which a charge gains an electron less that at which it loses one. It is given only at sites where every carrier is on or beside the defect, so its mean needn't be the difference of the mean levels. A carrier counts as spread if under about half of it lies in a sphere of 15 atoms' volume. So small a cell can't hold a shallow, hydrogen-like state. A state with no unpaired electron is spin-restricted. Some vertical levels' final states were also tried with two unpaired electrons, of parallel or opposed spins, and the lowest that is on or beside the defect counts. Each method has its own state of each charge, which is the lowest that it found before any correction, except that one with a spread carrier has to be 0.7 eV lower to count, and one with a carrier trapped elsewhere 0.5 eV. Charges that weren't tried can be lower, as the film itself can trap further carriers. A bond is any contact within 0.45 Å of the covalent radii's sum that no third atom bridges at over 80°. But two cations, or two anions, that have two N or O neighbours in common count as bonded only if they share a filled orbital near the gap. Formation energies have the Fermi level at the method's own valence edge, and exchange atoms with graphite and O₂ molecules. They leave out what the glass itself gained, where undoing the defect shows a gain. An atom's spin or share is that in its Voronoi cell. Where a state lists contacts between the film's cations, two that have an N or O neighbour in common appear only if they share a filled orbital near the gap. A real bond can be missing from that list.", "charges_tried": ["+2", "+1", "0", "−1", "−2"], "site": "1 of 6", "place_angstrom": [1.79, 2.48, 8.04], "bonds_of_the_O_that_was_there_in_r2scan": "Ti at 1.92, Ti at 1.99, Ti at 2.14 Å", "the_host_cells_atoms_by_number_of_bonds_in_r2scan": {"O": {"2": 14, "3": 55, "4": 3}, "Ti": {"4": 1, "5": 11, "6": 22, "7": 2}}, "structure_before_relaxing_made_from_the_r2scan_host": {"lattice_angstrom": [[10.664, 0.099, 0.021], [0.099, 10.546, 0.112], [0.021, 0.118, 11.075]], "positions_angstrom": {"O1": [8.8, 3.4, 10.56], "O2": [9.72, 7.33, 10.16], "O3": [4.75, 6.49, 8.78], "O4": [3.1, 1.81, 10.62], "O5": [5.94, 9.86, 2.09], "O6": [5.13, 2.06, 8.07], "O7": [6.82, 10.5, 8.27], "O8": [3.29, 4.92, 2.75], "O9": [7.16, 10.32, 5.16], "O10": [10.29, 5.09, 1.02], "O11": [2.86, 7.14, 7.31], "O12": [4.77, 0.85, 5.67], "O13": [10.26, 10.37, 5.11], "O14": [7.7, 7.9, 4.35], "O15": [4.46, 7.49, 2.28], "O16": [3.17, 9.18, 0.49], "O17": [6.52, 1.99, 11.0], "O18": [8.03, 10.03, 11.21], "O19": [10.56, 7.24, 7.83], "O20": [1.97, 7.42, 9.89], "O21": [2.68, 9.36, 2.98], "O22": [3.44, 0.05, 8.22], "O23": [3.84, 6.53, 4.94], "O24": [1.55, 10.35, 9.68], "O25": [4.18, 1.03, 3.21], "O26": [5.15, 9.0, 4.48], "O27": [8.65, 10.0, 3.05], "O28": [1.54, 6.83, 1.8], "O29": [9.84, 3.79, 7.91], "O30": [1.67, 1.27, 3.7], "O31": [7.6, 3.96, 4.65], "O32": [9.68, 2.14, 3.57], "O33": [9.09, 7.87, 1.73], "O34": [2.23, 4.7, 11.14], "O35": [9.08, 6.11, 3.54], "O36": [8.79, 5.57, 6.03], "O37": [9.51, 9.46, 8.94], "O38": [1.17, 9.17, 7.6], "O39": [0.3, 9.16, 2.86], "O40": [4.83, 3.27, 4.34], "O41": [8.1, 3.45, 1.87], "O42": [4.47, 4.78, 6.66], "O43": [0.3, 9.07, 0.34], "O44": [8.47, 1.62, 6.17], "O45": [6.2, 7.94, 11.08], "O46": [2.41, 3.32, 5.16], "O47": [3.74, 4.14, 9.2], "O48": [6.92, 1.63, 3.42], "O49": [5.19, 10.28, 10.47], "O50": [0.47, 2.68, 10.43], "O51": [5.61, 3.86, 1.54], "O52": [7.49, 5.64, 0.33], "O53": [6.21, 4.44, 9.73], "O54": [10.56, 7.53, 4.98], "O55": [2.18, 8.62, 5.2], "O56": [6.32, 6.72, 5.97], "O57": [9.71, 1.13, 1.04], "O58": [5.24, 8.75, 7.02], "O59": [1.5, 4.92, 8.7], "O60": [6.12, 5.5, 3.34], "O61": [4.41, 6.05, 11.19], "O62": [0.78, 4.79, 3.56], "O63": [0.85, 3.05, 1.94], "O64": [8.29, 8.88, 6.92], "O65": [8.31, 1.38, 9.09], "O66": [10.45, 3.67, 5.52], "O67": [1.2, 5.61, 6.14], "O68": [10.38, 1.09, 7.86], "O69": [7.39, 6.85, 8.74], "O70": [2.15, 0.57, 5.9], "O71": [7.06, 3.81, 7.34], "Ti72": [9.82, 2.92, 1.1], "Ti73": [3.1, 5.91, 9.79], "Ti74": [6.64, 3.42, 3.13], "Ti75": [5.33, 3.8, 8.12], "Ti76": [3.32, 10.65, 10.24], "Ti77": [4.73, 5.55, 1.94], "Ti78": [8.93, 7.76, 8.34], "Ti79": [7.44, 5.97, 4.61], "Ti80": [0.98, 4.05, 7.27], "Ti81": [3.41, 1.68, 4.71], "Ti82": [3.72, 8.1, 3.95], "Ti83": [9.38, 8.11, 3.58], "Ti84": [5.81, 10.7, 3.7], "Ti85": [1.64, 8.59, 1.57], "Ti86": [0.62, 2.85, 3.87], "Ti87": [0.65, 8.61, 9.5], "Ti88": [4.6, 6.89, 6.95], "Ti89": [1.29, 10.05, 4.34], "Ti90": [9.83, 2.5, 9.2], "Ti91": [6.24, 6.41, 10.04], "Ti92": [1.54, 0.41, 7.6], "Ti93": [1.39, 4.95, 1.73], "Ti94": [1.28, 7.54, 6.52], "Ti95": [9.12, 6.42, 0.58], "Ti96": [3.77, 4.58, 4.9], "Ti97": [5.05, 0.29, 7.38], "Ti98": [10.35, 5.62, 4.93], "Ti99": [9.4, 9.91, 1.3], "Ti100": [5.06, 8.83, 0.93], "Ti101": [8.68, 0.77, 4.37], "Ti102": [2.23, 3.2, 9.84], "Ti103": [8.46, 3.6, 6.33], "Ti104": [6.75, 8.65, 5.86], "Ti105": [7.0, 3.58, 0.18], "Ti106": [6.84, 0.49, 10.09], "Ti107": [8.76, 10.77, 7.73], "C108": [1.79, 2.48, 8.04]}}, "gap_in_hse06_ev": 4.27, "gap_in_r2scan_ev": 3.01, "levels": [{"charges": "+2/+1", "above_valence_edge_in_hse06_ev": 3.59, "below_conduction_edge_in_hse06_ev": 0.68, "above_valence_edge_in_r2scan_ev": 2.51}, {"charges": "+1/0", "above_valence_edge_in_hse06_ev": 2.85, "below_conduction_edge_in_hse06_ev": 1.41, "above_valence_edge_in_r2scan_ev": 2.22}, {"charges": "0/−1", "above_valence_edge_in_hse06_ev": 3.45, "below_conduction_edge_in_hse06_ev": 0.82, "above_valence_edge_in_r2scan_ev": 2.8, "notes_on_hse06": ["Here a carrier lies mainly on the film's atoms beyond the defect's first neighbours at charge −1, in a trap that the film has anyway or that the defect made."]}, {"charges": "−1/−2", "above_valence_edge_in_hse06_ev": 3.41, "below_conduction_edge_in_hse06_ev": 0.86, "above_valence_edge_in_r2scan_ev": 2.58, "notes_on_hse06": ["Here a carrier lies mainly on the film's atoms beyond the defect's first neighbours at charge −1, in a trap that the film has anyway or that the defect made."]}, {"charges": "+2/0", "above_valence_edge_in_hse06_ev": 3.22, "below_conduction_edge_in_hse06_ev": 1.05, "above_valence_edge_in_r2scan_ev": 2.37}, {"charges": "0/−2", "above_valence_edge_in_hse06_ev": 3.43, "below_conduction_edge_in_hse06_ev": 0.84, "above_valence_edge_in_r2scan_ev": 2.69}], "vertical_levels": [{"from_charge": "+1", "to_charge": "+2", "above_valence_edge_in_hse06_ev": 2.47, "below_conduction_edge_in_hse06_ev": 1.8}, {"from_charge": "0", "to_charge": "+1", "above_valence_edge_in_hse06_ev": 2.0, "below_conduction_edge_in_hse06_ev": 2.26}, {"from_charge": "−2", "to_charge": "−1", "above_valence_edge_in_hse06_ev": 1.45, "below_conduction_edge_in_hse06_ev": 2.82}], "u_by_charge_in_hse06_ev": {"+1": -0.74}, "states_in_hse06": [{"charge": "+2", "unpaired_electrons": 2, "carriers": "on or beside the defect", "lowest_of_the_charges_tried_at_fermi_levels": "below 3.22 eV", "formation_energy_in_r2scan_ev": 1.4, "correction_included_in_hse06_ev": 0.15, "bonds_of_the_added_C": "O at 1.17, Ti at 1.97 Å", "new_bonds_between_anions": ["O70–C108 at 1.17 Å"], "atoms_with_most_spin": [{"atom": "Ti80", "spin": 0.97, "from_the_added_atom_angstrom": 2.0, "bonds": "C at 1.97, O at 1.98, O at 2.02, O at 2.04, O at 2.17, O at 2.40 Å"}, {"atom": "C108", "spin": 0.5}, {"atom": "O70", "spin": 0.17, "from_the_added_atom_angstrom": 1.2, "bonds": "C at 1.17, Ti at 2.19 Å"}], "other_minima": [{"uncorrected_energy_over_this_in_hse06_ev": 0.26, "unpaired_electrons": 0}, {"uncorrected_energy_over_this_in_hse06_ev": 0.47, "unpaired_electrons": 0}], "unpaired_electrons_tried_in_either_method": [0, 2], "starts": {"HSE06": 3, "r²SCAN": 21}, "largest_force_ev_per_angstrom": 0.025, "relaxed_positions_of_atoms_that_moved_over_0.15_angstrom": {"O1": [8.84, 3.45, 10.86], "O2": [9.97, 7.14, 10.06], "O3": [5.05, 6.22, 8.52], "O5": [6.0, 9.74, 1.91], "O6": [4.97, 2.15, 8.03], "O8": [3.46, 5.61, 3.28], "O10": [10.18, 5.06, 1.19], "O11": [2.92, 7.03, 7.77], "O12": [4.44, 0.86, 5.71], "O13": [10.02, 10.22, 5.0], "O15": [4.57, 7.37, 1.94], "O16": [3.18, 9.39, 0.66], "O19": [10.54, 6.54, 7.21], "O20": [2.1, 7.53, 10.24], "O21": [2.6, 8.83, 3.34], "O22": [3.47, -0.15, 8.2], "O23": [3.44, 6.97, 5.37], "O25": [4.2, 0.85, 3.07], "O26": [5.24, 8.81, 4.27], "O29": [9.61, 3.77, 8.07], "O30": [1.56, 1.09, 4.21], "O34": [2.65, 4.53, 11.98], "O35": [9.22, 6.16, 3.73], "O36": [8.64, 5.55, 6.08], "O37": [9.4, 9.26, 8.98], "O38": [0.89, 8.48, 7.96], "O40": [4.69, 3.3, 4.18], "O41": [7.84, 3.45, 2.0], "O42": [4.36, 4.76, 6.53], "O45": [6.17, 7.99, 10.7], "O46": [2.36, 3.26, 4.85], "O50": [0.7, 2.71, 10.13], "O51": [5.43, 3.98, 1.45], "O54": [10.91, 7.62, 4.9], "O55": [1.94, 9.31, 6.01], "O56": [6.21, 6.71, 5.84], "O59": [1.55, 5.11, 9.32], "O61": [4.38, 6.14, 10.9], "O62": [0.79, 4.86, 3.75], "O63": [0.73, 3.03, 2.2], "O65": [8.6, 1.23, 9.13], "O66": [10.39, 3.8, 5.62], "O67": [1.64, 5.46, 6.05], "O68": [10.55, 0.53, 7.43], "O69": [7.68, 6.76, 8.68], "O70": [2.12, 1.74, 7.15], "Ti72": [9.58, 2.85, 1.64], "Ti73": [3.13, 6.12, 9.42], "Ti74": [6.38, 3.55, 3.33], "Ti77": [4.3, 5.4, 1.54], "Ti78": [9.13, 7.58, 8.15], "Ti80": [0.75, 4.5, 7.62], "Ti81": [3.59, 1.8, 4.44], "Ti82": [3.96, 7.7, 3.69], "Ti84": [5.86, 10.54, 3.51], "Ti86": [0.61, 2.89, 4.1], "Ti87": [0.66, 8.47, 9.88], "Ti88": [4.7, 7.01, 6.87], "Ti89": [1.05, 9.92, 4.45], "Ti90": [9.7, 2.68, 9.5], "Ti91": [6.37, 6.39, 9.91], "Ti92": [1.5, -0.31, 7.6], "Ti93": [1.15, 5.01, 1.99], "Ti94": [1.52, 7.41, 6.52], "Ti96": [3.3, 4.86, 5.06], "Ti98": [10.34, 5.75, 5.23], "Ti100": [5.1, 8.81, 0.73], "Ti101": [8.45, 0.9, 4.41], "Ti102": [2.35, 3.49, 10.37], "Ti107": [8.88, 10.57, 7.79], "C108": [1.69, 2.78, 7.43]}}, {"charge": "+1", "unpaired_electrons": 1, "carriers": "on or beside the defect", "formation_energy_in_r2scan_ev": 3.92, "correction_included_in_hse06_ev": 0.03, "bonds_of_the_added_C": "O at 1.21, Ti at 1.91, Ti at 2.53 Å", "new_bonds_between_anions": ["O70–C108 at 1.21 Å"], "atoms_with_most_spin": [{"atom": "Ti80", "spin": 0.53, "from_the_added_atom_angstrom": 1.9, "bonds": "C at 1.91, O at 1.93, O at 2.01, O at 2.07, O at 2.18, O at 2.57 Å"}, {"atom": "C108", "spin": 0.26}], "other_minima": [{"uncorrected_energy_over_this_in_hse06_ev": -0.33, "unpaired_electrons": 1, "carriers": "some trapped elsewhere in the film"}, {"uncorrected_energy_over_this_in_hse06_ev": -0.17, "unpaired_electrons": 1, "carriers": "some trapped elsewhere in the film"}], "unpaired_electrons_tried_in_either_method": [1, 3], "starts": {"HSE06": 3, "r²SCAN": 21}, "largest_force_ev_per_angstrom": 0.037, "relaxed_positions_of_atoms_that_moved_over_0.15_angstrom": {"O1": [8.79, 3.45, 10.82], "O2": [10.0, 7.16, 10.06], "O3": [5.1, 6.27, 8.49], "O4": [3.13, 1.88, 10.42], "O5": [6.03, 9.7, 1.87], "O6": [4.98, 2.16, 8.02], "O8": [3.56, 5.62, 3.33], "O10": [10.18, 5.04, 1.16], "O11": [2.94, 7.04, 7.79], "O12": [4.41, 0.86, 5.74], "O13": [10.04, 10.24, 4.99], "O14": [7.87, 7.9, 4.42], "O15": [4.5, 7.37, 1.9], "O16": [3.18, 9.44, 0.67], "O19": [10.57, 6.55, 7.23], "O20": [2.14, 7.58, 10.27], "O21": [2.61, 8.83, 3.34], "O22": [3.5, -0.2, 8.21], "O23": [3.4, 7.02, 5.39], "O25": [4.25, 0.79, 3.08], "O26": [5.29, 8.77, 4.24], "O29": [9.66, 3.79, 8.08], "O30": [1.59, 1.09, 4.17], "O34": [2.65, 4.61, 11.97], "O35": [9.29, 6.15, 3.75], "O37": [9.4, 9.28, 8.99], "O38": [0.9, 8.51, 7.96], "O40": [4.76, 3.23, 4.14], "O41": [7.86, 3.45, 1.98], "O42": [4.39, 4.8, 6.47], "O45": [6.19, 8.01, 10.68], "O46": [2.4, 3.23, 4.89], "O51": [5.42, 4.01, 1.45], "O54": [10.95, 7.63, 4.91], "O55": [1.95, 9.36, 6.01], "O56": [6.23, 6.72, 5.82], "O59": [1.5, 5.2, 9.42], "O60": [6.36, 5.47, 3.31], "O61": [4.43, 6.16, 10.86], "O62": [0.91, 4.88, 3.77], "O63": [0.73, 3.04, 2.21], "O65": [8.58, 1.25, 9.14], "O67": [1.65, 5.45, 6.11], "O68": [10.5, 0.54, 7.42], "O69": [7.72, 6.76, 8.68], "O70": [2.05, 1.73, 7.41], "Ti72": [9.6, 2.85, 1.6], "Ti73": [3.18, 6.13, 9.43], "Ti74": [6.42, 3.57, 3.33], "Ti75": [5.24, 3.93, 8.1], "Ti77": [4.23, 5.37, 1.5], "Ti78": [9.16, 7.6, 8.16], "Ti80": [0.8, 4.53, 7.75], "Ti81": [3.63, 1.79, 4.44], "Ti82": [3.97, 7.69, 3.68], "Ti84": [5.93, 10.52, 3.48], "Ti86": [0.64, 2.9, 4.11], "Ti87": [0.71, 8.5, 9.87], "Ti88": [4.71, 7.01, 6.85], "Ti89": [1.07, 9.92, 4.44], "Ti90": [9.69, 2.68, 9.51], "Ti91": [6.39, 6.4, 9.91], "Ti92": [1.51, -0.21, 7.58], "Ti93": [1.15, 4.99, 1.97], "Ti94": [1.55, 7.45, 6.54], "Ti96": [3.25, 4.89, 5.08], "Ti98": [10.4, 5.73, 5.26], "Ti100": [5.08, 8.8, 0.71], "Ti101": [8.49, 0.91, 4.39], "Ti102": [2.2, 3.45, 10.13], "Ti107": [8.87, 10.57, 7.79], "C108": [1.7, 2.85, 7.72]}}, {"charge": "0", "unpaired_electrons": 0, "carriers": "on or beside the defect", "lowest_of_the_charges_tried_at_fermi_levels": "above 3.22 eV and below 3.43 eV", "formation_energy_in_r2scan_ev": 6.13, "bonds_of_the_added_C": "O at 1.29, Ti at 1.91, Ti at 2.19, Ti at 2.73 Å", "new_bonds_between_anions": ["O70–C108 at 1.29 Å"], "other_minima": [{"uncorrected_energy_over_this_in_hse06_ev": 0.51, "unpaired_electrons": 2}], "unpaired_electrons_tried_in_either_method": [0, 2], "starts": {"HSE06": 2, "r²SCAN": 28}, "largest_force_ev_per_angstrom": 0.021, "relaxed_positions_of_atoms_that_moved_over_0.15_angstrom": {"O2": [9.93, 7.2, 10.02], "O3": [5.02, 6.26, 8.52], "O5": [6.06, 9.65, 1.82], "O6": [4.97, 2.2, 8.05], "O8": [3.77, 5.74, 3.53], "O9": [7.01, 10.34, 5.16], "O11": [2.89, 7.08, 7.85], "O12": [4.44, 0.93, 5.74], "O13": [10.1, 10.27, 5.13], "O14": [7.86, 7.87, 4.44], "O15": [4.5, 7.4, 1.95], "O16": [3.15, 9.36, 0.68], "O19": [10.5, 6.58, 7.25], "O20": [2.03, 7.38, 10.27], "O21": [2.61, 8.89, 3.41], "O23": [3.29, 7.17, 5.47], "O25": [4.37, 0.73, 3.07], "O26": [5.33, 8.8, 4.23], "O28": [1.38, 6.89, 1.91], "O29": [9.58, 3.79, 8.0], "O30": [1.69, 1.12, 4.07], "O32": [9.76, 2.12, 3.9], "O34": [2.84, 4.73, 12.39], "O35": [9.29, 6.14, 3.69], "O37": [9.24, 9.32, 9.0], "O38": [0.75, 8.62, 7.97], "O40": [4.96, 3.12, 3.98], "O42": [4.31, 4.84, 6.49], "O43": [0.3, 9.08, 0.49], "O45": [6.21, 7.99, 10.69], "O46": [2.53, 3.29, 4.77], "O48": [7.03, 1.55, 3.32], "O51": [5.59, 3.97, 1.41], "O52": [7.62, 5.68, 0.18], "O54": [10.91, 7.64, 4.94], "O55": [1.9, 9.45, 6.1], "O56": [6.12, 6.73, 5.76], "O57": [9.72, 1.15, 1.2], "O59": [1.41, 4.98, 9.11], "O60": [6.42, 5.47, 3.18], "O61": [4.45, 6.13, 10.91], "O62": [0.98, 4.94, 3.8], "O63": [0.68, 3.12, 2.22], "O66": [10.49, 3.87, 5.68], "O67": [1.61, 5.5, 6.17], "O68": [10.34, 0.84, 7.89], "O69": [7.65, 6.78, 8.63], "O70": [1.7, 1.69, 6.82], "O71": [6.87, 3.85, 7.2], "Ti73": [3.2, 6.03, 9.46], "Ti75": [5.23, 3.96, 8.08], "Ti77": [4.42, 5.39, 1.64], "Ti78": [9.09, 7.66, 8.14], "Ti80": [0.63, 4.44, 7.57], "Ti81": [3.73, 1.82, 4.37], "Ti82": [3.98, 7.73, 3.74], "Ti84": [6.06, 10.51, 3.41], "Ti85": [1.69, 8.59, 1.72], "Ti86": [0.69, 2.89, 4.09], "Ti87": [0.69, 8.44, 9.89], "Ti88": [4.64, 7.05, 6.86], "Ti89": [1.13, 9.99, 4.48], "Ti91": [6.38, 6.39, 9.9], "Ti92": [1.41, -0.03, 7.68], "Ti93": [1.19, 5.01, 2.0], "Ti94": [1.5, 7.52, 6.63], "Ti96": [3.14, 4.99, 5.13], "Ti97": [4.94, 0.48, 7.41], "Ti98": [10.36, 5.8, 5.2], "Ti100": [5.07, 8.76, 0.7], "Ti101": [8.59, 0.88, 4.45], "Ti102": [2.09, 3.11, 9.58], "Ti107": [8.69, 10.63, 7.84], "C108": [1.64, 2.51, 7.83]}}, {"charge": "−1", "unpaired_electrons": 1, "carriers": "some trapped elsewhere in the film", "formation_energy_in_r2scan_ev": 8.93, "correction_included_in_hse06_ev": -0.03, "bonds_of_the_added_C": "O at 1.29, Ti at 1.89, Ti at 2.27, Ti at 2.69 Å", "new_bonds_between_anions": ["O70–C108 at 1.29 Å"], "atoms_with_most_spin": [{"atom": "Ti94", "spin": 0.85, "from_the_added_atom_angstrom": 5.2, "bonds": "O at 1.96, O at 2.05, O at 2.09, O at 2.15, O at 2.16, O at 2.16, O at 2.17 Å"}], "other_minima": [{"uncorrected_energy_over_this_in_hse06_ev": 0.95, "unpaired_electrons": 1, "carriers": "on or beside the defect"}, {"uncorrected_energy_over_this_in_hse06_ev": 0.95, "unpaired_electrons": 1, "carriers": "on or beside the defect"}], "unpaired_electrons_tried_in_either_method": [1], "starts": {"HSE06": 3, "r²SCAN": 16}, "largest_force_ev_per_angstrom": 0.048, "relaxed_positions_of_atoms_that_moved_over_0.15_angstrom": {"O2": [9.95, 7.2, 10.02], "O3": [5.1, 6.19, 8.52], "O5": [6.06, 9.65, 1.84], "O6": [4.99, 2.2, 8.07], "O8": [3.73, 5.74, 3.54], "O11": [2.98, 7.05, 7.92], "O12": [4.45, 0.95, 5.74], "O13": [10.1, 10.31, 5.15], "O15": [4.51, 7.4, 1.97], "O16": [3.16, 9.37, 0.7], "O19": [10.43, 6.49, 7.29], "O20": [2.06, 7.38, 10.3], "O21": [2.59, 8.88, 3.43], "O23": [3.32, 7.15, 5.5], "O24": [1.55, 10.2, 9.68], "O25": [4.35, 0.72, 3.08], "O26": [5.31, 8.81, 4.25], "O28": [1.37, 6.89, 1.92], "O29": [9.58, 3.79, 8.0], "O30": [1.69, 1.14, 4.05], "O32": [9.75, 2.13, 3.87], "O34": [2.87, 4.75, 12.41], "O35": [9.24, 6.12, 3.67], "O36": [8.6, 5.57, 6.0], "O37": [9.19, 9.32, 9.01], "O38": [0.72, 8.63, 7.98], "O40": [4.93, 3.13, 3.97], "O42": [4.33, 4.81, 6.5], "O45": [6.22, 7.99, 10.7], "O46": [2.52, 3.31, 4.76], "O48": [7.0, 1.54, 3.32], "O51": [5.6, 3.93, 1.41], "O52": [7.64, 5.67, 0.2], "O54": [10.81, 7.64, 4.92], "O55": [1.9, 9.57, 6.1], "O56": [6.12, 6.72, 5.75], "O57": [9.75, 1.15, 1.2], "O59": [1.42, 5.0, 9.14], "O60": [6.34, 5.48, 3.15], "O61": [4.51, 6.11, 10.93], "O62": [0.92, 4.95, 3.79], "O63": [0.7, 3.12, 2.21], "O66": [10.45, 3.87, 5.67], "O67": [1.61, 5.46, 6.18], "O68": [10.33, 0.84, 7.88], "O69": [7.67, 6.77, 8.66], "O70": [1.68, 1.72, 6.81], "O71": [6.88, 3.85, 7.21], "Ti73": [3.22, 6.03, 9.47], "Ti75": [5.25, 3.98, 8.11], "Ti77": [4.48, 5.4, 1.68], "Ti78": [9.1, 7.62, 8.15], "Ti80": [0.61, 4.51, 7.6], "Ti81": [3.71, 1.82, 4.37], "Ti82": [3.96, 7.73, 3.77], "Ti84": [6.04, 10.5, 3.43], "Ti85": [1.68, 8.59, 1.72], "Ti86": [0.67, 2.92, 4.08], "Ti87": [0.74, 8.44, 9.87], "Ti88": [4.65, 7.05, 6.91], "Ti89": [1.13, 10.02, 4.5], "Ti90": [9.94, 2.4, 9.15], "Ti91": [6.39, 6.37, 9.94], "Ti92": [1.41, -0.02, 7.67], "Ti93": [1.22, 5.01, 2.0], "Ti94": [1.5, 7.51, 6.58], "Ti96": [3.16, 4.99, 5.16], "Ti97": [4.95, 0.51, 7.42], "Ti98": [10.31, 5.79, 5.2], "Ti100": [5.07, 8.76, 0.72], "Ti101": [8.59, 0.88, 4.45], "Ti102": [2.08, 3.11, 9.56], "Ti107": [8.7, 10.59, 7.85], "C108": [1.63, 2.5, 7.84]}}, {"charge": "−2", "unpaired_electrons": 0, "lowest_of_the_charges_tried_at_fermi_levels": "above 3.43 eV", "formation_energy_in_r2scan_ev": 11.52, "correction_included_in_hse06_ev": 0.12, "bonds_of_the_added_C": "Ti at 1.94, Ti at 1.94, Ti at 2.08, Ti at 2.36 Å", "other_minima": [{"uncorrected_energy_over_this_in_hse06_ev": 0.3, "unpaired_electrons": 2, "carriers": "some trapped elsewhere in the film"}], "unpaired_electrons_tried_in_either_method": [0, 2], "starts": {"HSE06": 2, "r²SCAN": 14}, "largest_force_ev_per_angstrom": 0.041, "relaxed_positions_of_atoms_that_moved_over_0.15_angstrom": {"O46": [2.43, 3.29, 5.01], "O59": [1.5, 4.96, 8.85], "O68": [10.35, 0.93, 7.74], "Ti80": [0.81, 4.13, 7.39], "Ti90": [10.04, 2.39, 9.11], "C108": [1.5, 2.46, 8.08]}}]}